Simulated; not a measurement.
{"property": "migration barrier of a dopant or an impurity", "host": "ZnSe", "host_structure": "zinc-blende", "guest": "Ta", "defect": "interstitial Ta", "charge": 2, "unpaired_electrons": 3, "choice_of_charge": "A rough first look in r²SCAN tried the charges +4, +3, +2, +1 and 0. This one was taken as the lowest of those over part of the gap. It needn't be the stable one at a given Fermi level.", "definition": "The highest point of the lowest path that was found on which the guest can travel without end in at least one direction, counted from the defect's lowest form (a form is a relaxed local minimum), at a fixed charge and spin. As for diffusion in equilibrium, the path needn't pass through that form, though a guest that starts there has to get out of it first. The guest may take a host atom's site while that atom stays beside it (within 3.3 Å for the lowest form, unless the path has a lower one, and about 4.7 Å on the way, or 0.3 Å more in the larger cell). It leaves out the energy to form the defect, and any trapping at others.", "method": "Plane-wave PAW DFT in our DFT code, on the host's r²SCAN lattice, with the supercell fixed and all atoms free. Forms were relaxed from many starts and joined by climbing-image elastic bands, in r²SCAN at 420 eV, in 64 sites with 2×2×2 k-points. The search then went on from its low forms and hops in 128 sites with one mean-value k-point. In all it took 135 relaxations and 79 bands in r²SCAN. r²SCAN's barrier is from single points on the deciding structures, at 520 eV with 2×2×2 k-points. HSE06's adds to each of those the change from r²SCAN to HSE06 in the 64-site cell, where both relaxed the forms and the bands. HSE06 had no search of its own. The number of unpaired electrons was held, and a path on which it changes could be lower. A charged cell has a uniform background, and no correction, which would nearly cancel in a barrier. There is no zero-point, thermal, spin–orbit or added dispersion term.", "known_errors": "Against measured barriers of interstitials, r²SCAN missed 13 in covalent semiconductors, mostly silicon, by 0.11 eV on average (at worst 0.75 too low); 5 of H, Li and He in TiO₂, SnO₂ and In₂O₃ by 0.42 eV on average (at worst 1.15 too low); and 10 loosely measured ones, most in nitrides, by 0.43 eV on average (at worst 1.15 too low). HSE06 did about as well. None was of a halogen or in HfO₂, ZrO₂ or Al₂O₃, and a measured barrier can include trapping or be along a harder direction. The search can miss a lower form or path. A second one, with other random starts and twice the effort, moved 3 of 97 barriers by over 0.1 eV. VASP, on the same structures, came within 0.02 eV of 18 r²SCAN barriers of closed-shell defects in hosts with a gap, on average, and 0.11 at worst.", "doubts": ["Some of these results are doubtful; see the notes after them."], "migration_barrier_eV": {"r2SCAN": 1.67, "HSE06": 1.85}, "r2SCAN_barrier_is_for_travel": "in all three dimensions", "directions": {"about": "These are r²SCAN's as relaxed, and those by extent count from form A. Directions and planes are in the conventional cell, and stand for their equivalents, which together may span more dimensions than one path does. All but the lowest had a lighter search, and so are upper bounds.", "r2SCAN_barriers_by_extent_of_travel_eV": {"in all three dimensions": 1.68}}, "path": {"about": "Structures and energies here are r²SCAN's as relaxed, before the final single points, and energies count from form A. A letter stands for all of a form's copies by symmetry, and a hop may be taken either way. Up to five of the lowest forms are listed, with those on the path. Other atoms than those named may lie well off their sites.", "forms": {"A": {"r2SCAN_energy_eV": 0.0, "is": "Ta between the sites. Nearest to the guest are 4 Zn at 2.74 Å and 6 Se at 2.80 to 2.81 Å."}, "B": {"r2SCAN_energy_eV": 0.73, "is": "Ta on a site of Zn, with a displaced Zn atom 2.8 Å from it. Nearest to the guest are 4 Se at 2.54 to 2.58 Å and 1 Zn at 2.76 Å."}, "C": {"r2SCAN_energy_eV": 1.13, "is": "Ta 0.4 Å from a site of Zn, with a displaced Zn atom 2.7 Å from it. Nearest to the guest are 4 Se at 2.50 to 2.64 Å and 1 Zn at 2.73 Å."}, "D": {"r2SCAN_energy_eV": 1.18, "is": "Ta on a site of Zn, with a displaced Zn atom 2.7 Å from it. Nearest to the guest are 4 Se at 2.52 to 2.61 Å and 1 Zn at 2.73 Å."}, "E": {"r2SCAN_energy_eV": 1.21, "is": "Ta between the sites. Nearest to the guest are 1 Se at 2.41 Å, 3 Se at 2.62 to 2.72 Å and 2 Zn at 2.73 to 2.76 Å."}}, "hops": [{"hop": 1, "between": ["A", "C"], "largest_moves": "Zn by 2.8 Å and Ta by 2.4 Å", "r2SCAN_energies_along_it_eV": [0.0, 0.1, 0.53, 1.14, 1.63, 1.68, 1.68, 1.61, 1.22, 1.12], "is_the_highest": true, "its_moments_or_occupations_change_on_the_way": true}, {"hop": 2, "between": ["D", "C"], "largest_moves": "Ta by 0.4 Å", "r2SCAN_energies_along_it_eV": [1.18, 1.18, 1.19, 1.15, 1.14]}], "a_sequence_of_hops_that_repeats": [1, 2, 2, 1], "at_the_highest_saddle": "Nearest to the guest are 3 Se at 2.49 to 2.59 Å and 1 Zn at 2.68 Å."}, "other_spins_with_energies_over_this_lowest_form": [{"unpaired_electrons": 1, "lowest_form_eV": {"r2SCAN": 0.42}, "top_of_its_path_eV": {"r2SCAN": 1.3}}], "r2SCAN_as_relaxed_by_sites_in_the_supercell_eV": {"64": 1.7, "128": 1.68, "64, for the larger cell's form and saddle": 1.7}, "structures": {"about": "The cells are the host's r²SCAN ones. The atoms are those within 4.5 Å of the guest, in Å from it, as r²SCAN relaxed them. The saddle needn't lie beside the lowest form.", "space_group": "F-43m (216)", "conventional_cell_ang": [[5.666, 0.0, 0.0], [0.0, 5.666, 0.0], [0.0, 0.0, 5.666]], "supercell_ang": [[0.0, 11.332, 11.332], [11.332, 0.0, 11.332], [11.332, 11.332, 0.0]], "lowest_form": ["Ta 0.00 0.00 0.00", "Zn -1.58 1.57 -1.58", "Zn 1.58 1.59 1.58", "Zn -1.58 -1.58 1.58", "Zn 1.57 -1.58 -1.59", "Se 0.00 0.00 2.80", "Se 2.80 0.00 0.00", "Se 0.00 2.80 0.00", "Se 0.00 -2.80 0.00", "Se -2.80 0.00 0.00", "Se 0.00 0.00 -2.81"], "highest_saddle": ["Ta 0.00 0.00 0.00", "Se -0.86 -2.14 0.95", "Se 2.14 0.90 1.00", "Se -1.05 1.02 -2.14", "Zn 1.25 -0.02 -2.37", "Zn -2.26 -0.61 2.38", "Zn -2.35 2.35 -0.36", "Zn 0.63 2.27 2.40", "Se 2.16 -2.19 -2.01", "Se -0.78 3.66 0.94", "Se -3.67 0.79 0.94", "Se -0.79 0.80 3.75", "Zn 3.52 2.26 -0.56", "Zn -2.29 -3.53 -0.60", "Zn -2.36 -0.70 -3.46", "Zn 0.69 -3.51 2.39", "Zn 3.51 -0.67 2.40", "Zn 0.62 2.49 -3.48"]}, "notes_on_the_results": {"doubts": ["If the spin changes on the way, to 1 unpaired electrons, the barrier in r²SCAN could be as low as 1.30 eV. The crossing between the spins wasn't calculated."]}, "warnings_in_any_run_including_those_set_aside": {"cutoff_below_recommended": "The cutoff of 420 eV is below the recommended 500 eV.", "changed_orbitals": "An atom's p, d or f electrons moved to other orbitals or atoms between two SCF runs.", "neb_electronic_states": "The barrier may be based on energies from two different electronic states.", "neb_end_point": "The first end point has a residual force of 0.0846 eV/Å, so the barrier from this end point is underestimated.", "barrier_in_doubt": "The path is highest at an end point, so it has no barrier, to the accuracy of force_tolerance.", "band_order_not_read": "Two electronic states cross at the path's highest point."}, "run_times": ["a first look at one charge, with several r²SCAN relaxations side by side, in our DFT code (65 atoms): 3,251 s on 16 vCPUs (AMD EPYC).", "a stretch of the search, which is many r²SCAN relaxations and elastic bands, in our DFT code, 14 runs (65 to 129 atoms): 1,008 to 6,959 s each on 32 vCPUs (AMD EPYC).", "r²SCAN single point, in our DFT code, 6 runs (65 atoms): 57 to 164 s each on 16 vCPUs (AMD EPYC).", "r²SCAN single point, at the higher cutoff and on the finer mesh, in our DFT code, 5 runs (129 atoms): 366 to 829 s each on 16 vCPUs (AMD EPYC).", "relaxations in r²SCAN and then in HSE06, in our DFT code, 2 runs (65 atoms): 690 to 1,097 s each on 16 vCPUs (AMD EPYC).", "elastic bands in r²SCAN and then in HSE06, with their ends' relaxations, in our DFT code, 6 runs (65 atoms): 1,682 to 6,130 s each on 32 vCPUs (AMD EPYC, Intel Xeon).", "HSE06 single point, in our DFT code (65 atoms): 663 s on 16 vCPUs (AMD EPYC).", "relaxations in r²SCAN and then in HSE06, in our DFT code (65 atoms): 1,085 s on 32 vCPUs (AMD EPYC)."]}